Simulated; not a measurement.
{"formula": "AgTiO(AsO4)", "space_group": "C2/c", "property": "surface energy and band edges", "of": {"face": "(1 1 0)", "termination": "O, with AgOAs at 1.56 Å beneath it as cut"}, "method": {"name": "r²SCAN on a slab, with HSE06 for the band edges that are marked so", "program": "dft", "known_error": "In our tests on ten faces, ionisation energies were on average 0.4 eV off in HSE06 and 0.8 in r²SCAN, and up to 1.1 and 1.7 too low (MgO), and seven faces' affinities 0.3 and 0.4 eV off on average, and up to 0.9 and 1.2; the surface energy is untested."}, "notes": ["The cut isn't flat, but goes round some atoms.", "The cut breaks 15.4 Ag–O (2.50 to 2.56 Å) and 5.1 Ti–O (2.01 Å) bonds per nm², for the two new faces together.", "The slab is bare and stoichiometric. A learned potential (PET-OMat) chose its cut and starting positions, from which r²SCAN relaxed it, with its middle held. A reconstruction may have been missed.", "The remaining notes are on the crystal's structure and ground state.", "r²SCAN puts Cu's and Ag's filled d levels too high, so such a compound's gap is typically 0.8 to 1.5 eV too narrow, and can close."], "caution": "Some of these results are doubtful; see the notes after them.", "structure": {"cell": {"a": 6.789, "b": 8.902, "c": 7.179, "beta": 114.47}, "sites": [["Ag", "4e", 0, 0.3252, 0.25], ["Ti", "4a", 0, 0, 0], ["As", "4e", 0, 0.6833, 0.25], ["O", "4e", 0, 0.0583, 0.25], ["O", "8f", 0.0988, 0.2092, 0.6133], ["O", "8f", 0.1924, 0.431, 0.914]], "relaxed_in": "r²SCAN", "starting_structure": "a calculated one from the Alexandria database", "slab": {"atoms": 64, "thickness_A": 20.3, "surface_cell": {"a": 5.6, "b": 7.18, "gamma": 104.5}}}, "values": {"surface_energy_J_per_m2": 0.69, "ionisation_energy_eV": 6.74, "electron_affinity_eV": 4.94, "ionisation_energy_hse06_eV": 7.67, "electron_affinity_hse06_eV": 4.59, "gap_at_face_eV": 1.8, "tensile_surface_stress_averaged_over_directions_N_per_m": 1.8, "outer_atoms_move_out_from_slab_middle_A": {"O": -0.07}}, "ground_state": {"method": "r²SCAN", "program": "dft", "energy_above_hull_meV_per_atom": 4, "magnetic_order": "none"}, "notes_on_the_results": {"notes": ["Relaxing moves Ag atoms by up to 1.3 Å, so the values are of a face that has rearranged, and may no longer end as it was cut.", "The surface energy isn't converged with thickness: a thinner slab gives 0.79 J/m².", "Relaxed in a learned potential, the crystal itself gains a little by distorting, which may have lowered this surface energy by up to 0.03 J/m²."]}, "run_times": {"this_property": ["The learned potential PET-OMat, first guess at the structure, which DFT may not use (16 atoms): 8 s on 4 vCPUs (AMD EPYC).", "The learned potential PET-OMat, screening and relaxations of candidate slabs, 3 runs (at most 128 atoms): from 3.1 min (1 face) to 16 min (15 faces) on 16 vCPUs (AMD EPYC), summing to 22 min.", "r²SCAN relaxation in a fixed cell, 6 runs (cell with vacuum): from 28 s (48 atoms, 9 k-points, 8 steps) to 2.7 min (48 atoms, 9 k-points, 16 steps) on 16 vCPUs, summing to 6.1 min.", "r²SCAN single point, 10 runs (cell with vacuum): from 10 s (64 atoms, 4 k-points) to 47 s (48 atoms, 12 k-points) on 16 vCPUs, summing to 3.8 min.", "r²SCAN single point, 3 runs (16 atoms): from 20 s (60 k-points) to 25 s (72 k-points) on 4 vCPUs (Intel Xeon), summing to 66 s.", "r²SCAN single point with band energies, 3 runs (cell with vacuum): from 44 s (64 atoms, 12 k-points, bands at 29 k-points) to 2.1 min (80 atoms, 12 k-points, bands at 29 k-points) on 16 vCPUs, summing to 4.3 min.", "r²SCAN single point with band energies, 2 runs (16 atoms, bands at 1 k-point): 13 s (45 k-points) and 14 s (48 k-points) on 4 vCPUs (Intel Xeon).", "HSE06 single point, 4 runs: from 31 s (16 atoms, 48 k-points) to 65 s (48 atoms, 6 k-points, cell with vacuum) on 16 vCPUs, summing to 3.5 min.", "Together these used 11 vCPU-hours.", "These runs were for 3 cuts of its faces together."]}}